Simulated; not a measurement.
{"formula": "Pt3Zn", "space_group": "Pm-3m", "property": "surface energy and work function", "of": {"face": "(1 1 0)", "termination": "half a plane of Pt, with PtZn at 1.38 Å beneath it as cut"}, "method": {"name": "r²SCAN on a slab", "program": "dft", "known_error": "In our r²SCAN tests, work functions were 0.2 eV too low on average and up to 0.7 (37 faces of 16 crystals), and five elements' mean surface energies within 21% of measurement; compounds' are untested."}, "notes": ["The surface stress is rough: in our test on one face of a metal, it went from 0.8 to 1.9 N/m with the mesh and the thickness.", "The cut leaves half of one plane on each side, and a face that ends in a whole plane can have very different values.", "The cut breaks 28.0 Pt–Pt (2.75 Å) and 28.0 Pt–Zn (2.75 Å) bonds per nm², for the two new faces together.", "The slab is bare and stoichiometric. A learned potential (PET-OMat) chose its cut and starting positions, from which r²SCAN relaxed it. A reconstruction may have been missed, and no other thickness was tried.", "The values leave out spin–orbit coupling."], "structure": {"cell": {"a": 3.895}, "sites": [["Pt", "3c", 0, 0.5, 0.5], ["Zn", "1a", 0, 0, 0]], "relaxed_in": "r²SCAN", "starting_structure": "a measured one from the Crystallography Open Database", "slab": {"atoms": 48, "thickness_A": 16.5, "surface_cell": {"a": 5.51, "b": 7.79, "gamma": 90.0}}}, "values": {"surface_energy_J_per_m2": 1.77, "work_function_eV": 5.01, "tensile_surface_stress_averaged_over_directions_N_per_m": 2.2, "outer_atoms_move_out_from_slab_middle_A": {"Pt": -0.24}}, "ground_state": {"method": "r²SCAN", "program": "dft", "energy_above_hull_meV_per_atom": 0, "magnetic_order": "none"}, "notes_on_the_results": {"notes": ["Another cut of this face gives 1.88 J/m², as the mean of its two sides.", "Another cut of this face gives 1.87 J/m²."]}, "run_times": {"this_property": ["The learned potential PET-OMat, first guess at the structure, which DFT may not use (4 atoms): 7 s on 4 vCPUs (Intel Xeon).", "The learned potential PET-OMat, screening and relaxations of candidate slabs, 3 runs (at most 112 atoms): from 26 s (1 face) to 56 s (8 faces) on 16 vCPUs, summing to 1.8 min.", "r²SCAN relaxation in a fixed cell (28 atoms, 49 k-points, cell with vacuum, 4 steps): 47 s on 4 vCPUs (Intel Xeon 6975P-C).", "r²SCAN relaxation in a fixed cell, 4 runs (cell with vacuum): from 13 s (16 atoms, 100 k-points, 5 steps) to 63 s (48 atoms, 35 k-points, 5 steps) on 16 vCPUs (AMD EPYC), summing to 2.7 min.", "r²SCAN single point, 6 runs: from 13 s (4 atoms, 3,332 k-points) to 54 s (28 atoms, 100 k-points, cell with vacuum) on 4 vCPUs (AMD EPYC), summing to 3.7 min.", "r²SCAN single point, 3 runs (cell with vacuum): from 40 s (24 atoms, 140 k-points) to 82 s (48 atoms, 70 k-points) on 16 vCPUs (AMD EPYC), summing to 3.2 min.", "Together these used 2.4 vCPU-hours.", "These runs were for 5 cuts of its faces together."]}}